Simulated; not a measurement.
{"formula": "Th2N2Te", "space_group": "I4/mmm", "property": "surface energy and band edges", "of": {"face": "(1 0 3)", "termination": "N, with Th2Te at 0.75 Å beneath it as cut"}, "method": {"name": "r²SCAN on a slab, with HSE06 for the band edges that are marked so", "program": "dft", "known_error": "In our tests on ten faces, ionisation energies were on average 0.4 eV off in HSE06 and 0.8 in r²SCAN, and up to 1.1 and 1.7 too low (MgO), and seven faces' affinities 0.3 and 0.4 eV off on average, and up to 0.9 and 1.2; the surface energy is untested."}, "notes": ["The band edges are the crystal's own, and leave out the face's states in the gap.", "The cut breaks 10.8 Th–Te (3.61 Å) and 5.4 Th–N (2.35 Å) bonds per nm², for the two new faces together.", "The slab is bare and stoichiometric. A learned potential (PET-OMat) chose its cut and starting positions, from which r²SCAN relaxed it, with its middle held. A reconstruction may have been missed.", "The remaining notes are on the crystal's structure and ground state.", "The gap in r²SCAN is typically 20 to 30% too narrow, by our tests.", "With spin–orbit coupling a gap in r²SCAN is usually too narrow, so it needn't be nearer the real one than the gap without."], "values": {"surface_energy_J_per_m2": 0.88, "ionisation_energy_eV": 4.35, "electron_affinity_eV": 2.31, "ionisation_energy_hse06_eV": 4.57, "electron_affinity_hse06_eV": 2.22, "gap_at_face_eV": 1.66, "filled_surface_states_above_valence_top_eV": 0.37, "tensile_surface_stress_averaged_over_directions_N_per_m": 1.6, "outer_atoms_move_out_from_slab_middle_A": {"N": -0.1}}, "structure": {"cell": {"a": 4.103, "c": 13.177}, "sites": [["Th", "4e", 0, 0, 0.3364], ["N", "4d", 0, 0.5, 0.25], ["Te", "2a", 0, 0, 0]], "relaxed_in": "r²SCAN", "starting_structure": "a measured one from the Crystallography Open Database", "slab": {"atoms": 35, "thickness_A": 21.0, "surface_cell": {"a": 4.1, "b": 9.25, "gamma": 102.8}}}, "ground_state": {"method": "r²SCAN", "program": "dft", "energy_above_hull_meV_per_atom": 0, "magnetic_order": "none"}, "notes_on_the_results": {"notes": ["The values leave out spin–orbit coupling, which takes the crystal's gap from 2.04 to 1.76 eV, and can move both band edges."]}, "run_times": {"this_property": ["The learned potential PET-OMat, first guess at the structure, which DFT may not use (5 atoms): 15 s on 4 vCPUs (AMD EPYC).", "The learned potential PET-OMat, screening and relaxations of candidate slabs, 3 runs (at most 128 atoms): from 26 s (1 face) to 2.1 min (12 faces) on 16 vCPUs (AMD EPYC), summing to 3.4 min.", "r²SCAN relaxation in a fixed cell, 2 runs (cell with vacuum): 22 s (20 atoms, 9 k-points, 6 steps) and 38 s (25 atoms, 8 k-points, 5 steps) on 4 vCPUs (Intel Xeon 6975P-C).", "r²SCAN single point, 4 runs: from 5 s (5 atoms, 135 k-points) to 30 s (25 atoms, 15 k-points, cell with vacuum) on 4 vCPUs, summing to 59 s.", "r²SCAN relaxation in a fixed cell, 5 runs (cell with vacuum): from 16 s (30 atoms, 9 k-points, 5 steps) to 34 s (40 atoms, 6 k-points, 6 steps) on 16 vCPUs (AMD EPYC), summing to 1.9 min.", "r²SCAN single point, 7 runs: from 8 s (5 atoms, 105 k-points) to 50 s (30 atoms, 16 k-points, cell with vacuum) on 4 vCPUs (AMD EPYC), summing to 2.8 min.", "r²SCAN single point, 3 runs (cell with vacuum): from 15 s (30 atoms, 15 k-points) to 24 s (40 atoms, 9 k-points) on 16 vCPUs (AMD EPYC), summing to 63 s.", "r²SCAN single point with band energies, 3 runs (cell with vacuum): from 37 s (30 atoms, 15 k-points, bands at 32 k-points) to 41 s (30 atoms, 16 k-points, bands at 28 k-points) on 16 vCPUs (AMD EPYC), summing to 2.0 min.", "r²SCAN single point with band energies, 2 runs (5 atoms, bands at 1 k-point): 6 s (147 k-points) and 6 s (75 k-points) on 4 vCPUs (AMD EPYC).", "HSE06 single point with band energies (5 atoms, 147 k-points, bands at 1 k-point): 13 s on 16 vCPUs (AMD EPYC).", "HSE06 single point, 3 runs (cell with vacuum): from 27 s (20 atoms, 9 k-points) to 48 s (25 atoms, 6 k-points) on 16 vCPUs (AMD EPYC), summing to 1.8 min.", "Together these used 3.1 vCPU-hours.", "These runs were for 4 cuts of its faces together."]}}